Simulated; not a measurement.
{"formula": "EuDyCuS3", "space_group": "Pnma", "property": "electric field gradients and quadrupole couplings", "method": {"name": "r²SCAN", "program": "our DFT code", "known_error": "In our tests on 74 crystals, none a known magnet or with a U, 83 quadrupole couplings lay typically 10% from the measured ones, but small ones can be far off, and in four salts with nearly degenerate d orbitals Fe's Mössbauer splittings were mostly 1.6 to 3 times too large."}, "notes": ["The gradients are for atoms at rest. Vzz is the tensor's principal value of largest size. A coupling is the size of eQVzz/h, for the isotope's tabulated quadrupole moment Q (Stone, IAEA, INDC(NDS)-0833, 2021). A site's number counts its element's sites in the structure's order.", "Spin–orbit coupling is left out, which can move the gradients at and beside Eu. In our tests it moved some heavy elements' by next to nothing, and Bi's in Bi₂Se₃ by over half.", "We haven't compared a gradient at Eu with measurement, so the known error doesn't cover it.", "The gradients are those of the magnetic state, whose order, uneven filling of the orbitals or slight distortion can give a site a gradient or an asymmetry that the structure's symmetry forbids. Where it makes a site's atoms differ, the largest is given. An NQR line leaves out the hyperfine field of that order, which would split it.", "Any hyperfine field from the 4f moments of Dy is left out.", "The remaining notes are on the crystal's structure and ground state.", "Dy is calculated as trivalent, with its 4f electrons held in the core, so their moment and levels are left out. Its PAW file is pslibrary's, regenerated with an added f projector that was set by agreement with VASP.", "r²SCAN can make the volume of a compound of divalent Eu 5% too small.", "r²SCAN puts europium's filled 4f states too high, so the real gap may be much wider than r²SCAN's.", "r²SCAN can choose the wrong magnetic order, or give one to a crystal that really has none."], "caution": "Some of these results are doubtful; see the notes after them.", "structure": {"cell": {"a": 10.229, "b": 3.897, "c": 12.779}, "sites": [["Eu", "4c", 0.2202, 0.25, 0.0005], ["Dy", "4c", 0.4802, 0.25, 0.7596], ["Cu", "4c", 0.2684, 0.25, 0.275], ["S", "4c", 0.0975, 0.25, 0.3933], ["S", "4c", 0.2351, 0.25, 0.6708], ["S", "4c", 0.4511, 0.25, 0.3826]], "relaxed_in": "r²SCAN", "starting_structure": "a calculated one from the Materials Project"}, "values": {"sites": {"Eu": {"Vzz_1e21_V_per_m2": -3.47, "asymmetry": 0.72, "isotope": "151Eu", "quadrupole_coupling_size_MHz": 75.8, "highest_NQR_line_MHz": 21.0}, "Dy": {"Vzz_1e21_V_per_m2": null}, "Cu": {"Vzz_1e21_V_per_m2": -1.14, "asymmetry": 0.45, "Vzz_axis": "towards a neighbouring S", "isotope": "63Cu", "quadrupole_coupling_size_MHz": 6.08, "highest_NQR_line_MHz": 3.14}, "S1": {"Vzz_1e21_V_per_m2": 4.21, "asymmetry": 0.07, "isotope": "33S", "quadrupole_coupling_size_MHz": 7.06, "highest_NQR_line_MHz": 3.53}, "S2": {"Vzz_1e21_V_per_m2": 4.07, "asymmetry": 0.97, "isotope": "33S", "quadrupole_coupling_size_MHz": 6.83, "highest_NQR_line_MHz": 3.91}, "S3": {"Vzz_1e21_V_per_m2": 3.97, "asymmetry": 0.01, "isotope": "33S", "quadrupole_coupling_size_MHz": 6.66, "highest_NQR_line_MHz": 3.33}}}, "ground_state": {"method": "r²SCAN", "program": "our DFT code", "energy_above_hull_meV_per_atom": 0, "magnetic_order_without_the_4f_moments_of_Dy": "antiferromagnetic", "kind_of_order_is_decided_in_this_method": false}, "notes_on_the_results": {"notes": ["In 10²¹ V/m², Vzz comes out as +3.82 (asymmetry 0.60) at Dy. That isn't given as a value, since the 4f electrons are frozen as a round shell, which leaves out their own gradient.", "By Löwdin's projections, Cu's d orbitals hold 9.76 electrons, and dxy + dx²−y² − (dxz + dyz)/2 − dz² is +0.01, with z along the axis of Vzz. These counts move charge from anions to cations, so they compare only between sites with like neighbours, and to about 0.03 electron. A positive imbalance makes Vzz more positive, but uneven p orbitals, which aren't counted, often outweigh it.", "Where the asymmetry is near 1, Vzz's sign and axis say little.", "The remaining notes are on the crystal's structure and ground state.", "The magnetic order is undecided, since the lowest states are too close to rank with confidence."]}, "run_times": {"this_property": ["Our DFT code, r²SCAN single point with electric field gradients (24 atoms, 84 k-points, spin-polarised): 1.7 min on 16 vCPUs (AMD EPYC).", "Our DFT code, r²SCAN single point (24 atoms, 84 k-points, spin-polarised): 1.8 min on 16 vCPUs (AMD EPYC).", "Together these used 57 vCPU-minutes."]}}